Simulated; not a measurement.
{"formula": "GaC4N2H4Cl3", "space_group": "C2/c", "property": "lattice thermal conductivity", "of": {"temperature_K": 300}, "method": {"name": "the phonons' Boltzmann equation with three-phonon, four-phonon and isotope scattering, and wave-like tunnelling between branches, on forces from r²SCAN+rVV10", "program": "The DFT code, phono3py 4.13 and FourPhonon 1.3, with our own scripts for the force constants", "known_error": "In our tests near 300 K, some in PBEsol, crystals that were too anharmonic for this method or had imaginary modes came out at 0.3 to 4 times the measured value."}, "notes": ["An element's sites are numbered in the order in which the structure lists them.", "Wavevectors q are in the reciprocal axes of the conventional cell.", "The remaining notes are on the crystal's structure and ground state.", "The gap in r²SCAN+rVV10 is typically 20 to 30% too narrow, by our tests."], "caution": "Some of these results are doubtful; see the notes after them.", "structure": {"cell": {"a": 10.996, "b": 6.298, "c": 11.473, "beta": 101.4}, "sites": [["Ga", "4e", 0, 0.2205, 0.25], ["C", "8f", 0.1699, 0.0883, 0.4858], ["C", "8f", 0.2367, 0.3966, 0.4139], ["N", "8f", 0.1572, 0.2345, 0.4002], ["H", "8f", 0.1062, 0.0445, 0.9737], ["H", "8f", 0.2259, 0.4844, 0.8446], ["Cl", "4e", 0, 0.8728, 0.25], ["Cl", "8f", 0.1098, 0.3799, 0.135]], "relaxed_in": "r²SCAN+rVV10", "starting_structure": "a measured one from the Crystallography Open Database"}, "values": {"conductivity_W_per_m_K": null}, "ground_state": {"method": "r²SCAN+rVV10", "program": "dft", "energy_above_hull_meV_per_atom": 205, "magnetic_order": "none"}, "notes_on_the_results": {"notes": ["The conductivity isn't settled, since the calculation gives its phonons a mean width of 21.6% of their frequencies, counting none as over 100%, which is too wide for the method, whose limit is 8%. That width may be the method's error, since the crystal has stiff bonds, with phonons up to 3207 cm⁻¹, and where such bonds swing, as in a molecular ion, this method can overstate four-phonon scattering. Without four-phonon scattering, whose calculated rates are unsure once they are so high, the mean width would be 2.9%. The fitted force constants give no imaginary phonon.", "Much of the heat would pass by tunnelling between modes, which this method overestimates in a crystal of weakly bound layers, chains or molecules. The solution itself came to 1.19 W/(m K), as a mean over directions. That and the figures below may be far off, and count as no values. In our tests, crystals that were too anharmonic mostly came out at 0.4 to 0.9 times their measured conductivities, but CuI at 4 times. The force constants were fitted to the forces in 70 randomly displaced supercells, with Born charges found by perturbation theory with r²SCAN.", "By direction, the solution came to 1.09 W/(m K) along a, 1.04 along b and 1.22 along c, and its principal values are 0.66, 1.04 and 1.88. The lowest lies 36° from a. The lowest isn't settled, since much of it is tunnelling between modes, which this method overestimates across weakly bound layers or chains. The middle principal value, 1.04, may be too high, since 89% of it is tunnelling between modes, which this method overestimates across weakly bound chains or molecules.", "The heat capacity is 1.51 MJ/(m³ K). In displacements as large as classical thermal motion's, the cubic forces are 12% of the harmonic ones. The strongest bonds set that figure, which says little of a loosely held atom. Over all the modes, most of which carry little heat, the phonons' widths are on average 21.6% of their frequencies, and would be 2.9% without four-phonon scattering. Four-phonon collisions make 47% of the scattering of those that carry the heat.", "Half of the heat is carried by phonons below 36 cm⁻¹, and nine tenths below 199, in a spectrum that reaches 3207 and whose widest gap runs from 1643 to 3196. Half is carried by free paths of over 4.8 nm, in modes that hold 1.0% of the heat capacity. Half is carried by phonons that are faster than 2.6 km/s, and half by those that live longer than 1.6 ps. These medians follow whichever modes still carry the heat, so more scattering can raise them.", "By frequency, in steps of 25 cm⁻¹ from zero, the shares of the heat are 18, 41, 14, 2, 5, 2, 4, 4 and 6%, with 4% above 225. By branch, counted from the lowest at each wavevector, the first 6 carry 22, 21, 16, 5, 8 and 1%, and the other 78 together 27%.", "These are the 8 modes with the largest shares of the heat on this mesh of 210 wavevectors, each with its number of equivalent wavevectors, its frequency, speed and lifetime, and their joint share: branch 3 at q = (1/5, 0, 0), ×2, 30 cm⁻¹, 6.0 km/s, 6.9 ps, 7.4%; branch 2 at q = (1/5, 1/7, −1/3), ×4, 26 cm⁻¹, 4.9 km/s, 2.6 ps, 4.8%; branch 1 at q = (1/5, 3/7, −1/3), ×4, 29 cm⁻¹, 4.3 km/s, 3.6 ps, 3.5%; branch 3 at q = (1/5, 1/7, 0), ×4, 31 cm⁻¹, 5.2 km/s, 1.6 ps, 3.0%; branch 1 at q = (2/5, 3/7, −1/3), ×4, 24 cm⁻¹, 2.6 km/s, 8.2 ps, 2.9%; branch 1 at q = (2/5, 0, −1/3), ×2, 20 cm⁻¹, 2.4 km/s, 14 ps, 2.5%; branch 2 at q = (1/5, 2/7, 0), ×4, 32 cm⁻¹, 4.9 km/s, 1.8 ps, 2.5%; branch 5 at q = (0, 0, 1/3), ×2, 54 cm⁻¹, 5.6 km/s, 1.4 ps, 2.3%. The modes nearest Γ also stand for the longer waves that the mesh misses, so their shares, and those of the lowest frequencies, depend on the mesh. The four-phonon rates are sampled at random, so the lifetime and share of a mode that is scattered mostly that way can be far off.", "It would be 82% higher without four-phonon scattering, the same with one isotope of each element, and the same by relaxation times, which treat every collision as resisting the flow. Tunnelling between modes gives 63% of it, or 0.75 W/(m K), which is left out of the shares of the heat above. Our own correction for the longest sound waves, which phono3py's mesh samples poorly, gives 4% of the conductivity. In grains of 100 nm, whose walls scatter every phonon, it is 1.15 W/(m K), or 97% as much. That includes 0.75 W/(m K) of tunnelling, which was calculated again with the walls' scattering added to the modes' widths. Of the heat in those grains, tunnelling aside, half is carried below 40 cm⁻¹ and nine tenths below 201, and the lowest three branches carry 56%. Tunnelling isn't calculated again for the mean values without four-phonon scattering and with one isotope of each element, but is held at 0.75 W/(m K).", "By the fitted force constants, the lowest optical mode at Γ is 47 cm⁻¹, with 64% of its kinetic energy on Cl (41% on Cl1 and 23% on Cl2) and 27% on Ga; and the lowest mode of the waves that double the cell, at q = (1/2, 1/2, 1/2), is 23 cm⁻¹, with 40% of its kinetic energy on Cl (25% on Cl2 and 15% on Cl1), 29% on Ga, 18% on C and 11% on N. Under 40 cm⁻¹ the fit can be off by tens of cm⁻¹, and can hide a weak instability. A mode can be low because its atoms are heavy, so these shares needn't show which atom is held most loosely.", "At 300 K its phonons are strongly damped. Heat then also shifts their frequencies, which is left out, and can change the value by a third or more. The widths and the four-phonon share may be too high, and the conductivity too low, since the crystal has stiff bonds, with phonons up to 3207 cm⁻¹, and where such bonds swing, as in a molecular ion, this method can overstate four-phonon scattering. Hydrogen's zero-point motion is large, and its effect on the force constants is left out. In our test, r²SCAN gave LiH 1.5 times its measured conductivity, and NaH 3 times a pressed pellet's.", "A separate calculation of its harmonic spectrum, by frozen waves, found no imaginary mode at its own wavevectors."]}, "run_times": {"this_property": ["Drawing of randomly displaced supercells: 3 s on 4 vCPUs (AMD EPYC).", "r²SCAN+rVV10 single point, 74 runs: from 6 s (84 atoms, 2 k-points) to 36 s (140 atoms, 6 k-points) on 16 vCPUs, summing to 14 min.", "r²SCAN DFPT permittivity and Born charges with their ground state (28 atoms, 24 k-points, further k-points of its own for the field's response): 15 s on 16 vCPUs (AMD EPYC).", "phono3py and FourPhonon, phonon Boltzmann transport with three-phonon scattering and randomly sampled four-phonon processes, after a fit of force constants to given forces (28 atoms, 210 three-phonon q-points): 15 min on 16 vCPUs (AMD EPYC).", "Together these used 8.0 vCPU-hours."]}}